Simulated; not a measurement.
{"formula": "YbCrPoO6", "space_group": "P-31c", "property": "orbital make-up of the electronic states", "method": {"name": "r²SCAN, with Löwdin's projections of the states", "program": "our DFT code", "known_error": "In our tests on 61 crystals, our DFT code and VASP agreed within 0.05 eV on a centre and 1 point on a share nine times in ten, but another choice of orbitals often changes a share by 10 to 60% of itself, and typically moves a centre by 0.1 eV, or by 0.3 for an early metal's d and 0.7 for a metal's p."}, "notes": ["Our DFT code projects the states on free atoms' orbitals, made orthogonal by Löwdin's method, and our own script averages over energy, so counts and shares are approximate.", "A shell's centre is the mean energy of the middle 80% of its filled states, over all its element's atoms, and its marks are the means around their 10% and 90% points. Its count includes its share of the bonds, so a formally empty shell has one too.", "What a shell has below the lowest energy that is counted, as in the 2s bands of N, O and F, is left out, so its count can be short.", "Energies are from the valence-band top, and states are counted down to −12 eV. A shell may have gaps between its marks, so its centre is a mean and needn't be a level. Weight in a distant band can pull a mark far out, and the centre too.", "The shares of the highest filled and the lowest empty state are means over any states that are degenerate with them. Those within 0.3 eV can differ, since a flatter band nearby can outweigh that state.", "The rest of the states lies in shells that aren't named, such as most elements' outer s, or in no orbital, as between the atoms. Most metals' empty p shells aren't projected on, so their neighbours' counts and shares take in part of that weight.", "The d shell of Yb is wide enough to take in part of the neighbours' states, so its weight in the filled states can be too high.", "These states are calculated without spin–orbit coupling, which would split Po 6p and Yb 4f.", "The remaining notes are on the crystal's structure and ground state.", "Nearly all the compounds of Po from which the hull is built are copies of like elements' compounds, so a missing competing phase is likelier than usual.", "r²SCAN binds trivalent Yb too weakly, by about 0.6 eV for each Yb atom beyond its usual error, and divalent YbCl₂ by 0.4, in our tests against measurement. It also puts Yb's filled 4f levels too high, which narrows the gap of a compound of divalent Yb or closes it.", "Beside the open 4f shell of trivalent Ce, Eu or Yb, the gap in r²SCAN usually opens at the 4f levels, and was 4 to 8 times too narrow in our tests on five oxides.", "r²SCAN can choose the wrong magnetic order, or give one to a crystal that really has none."], "caution": "The crystal's structure or ground state is in some doubt; see the notes after the results.", "values": {"filled_shells": {"Yb 5d": {"electrons_per_atom": 1.0, "centre_eV": -3.98, "lower_mark_eV": -6.2, "upper_mark_eV": -1.8}, "Yb 4f": {"electrons_per_atom": 13.1, "centre_eV": -1.86, "lower_mark_eV": -2.9, "upper_mark_eV": -1.0}, "Cr 3d": {"electrons_per_atom": 4.0, "centre_eV": -2.53, "lower_mark_eV": -5.5, "upper_mark_eV": -0.2}, "Po 6p": {"electrons_per_atom": 1.4, "centre_eV": -5.87, "lower_mark_eV": -6.4, "upper_mark_eV": -3.6}, "O 2p": {"electrons_per_atom": 4.9, "centre_eV": -3.41, "lower_mark_eV": -5.9, "upper_mark_eV": -1.5}}, "shares_within_0.3_eV_of_the_valence_band_top_percent": {"Cr 3d": 56, "O 2p": 30, "Yb 4f": 9, "Yb 5d": 1, "Po 6p": 1, "the rest": 3}, "shares_within_0.3_eV_of_the_conduction_band_bottom_percent": {"Yb 4f": 83, "O 2p": 10, "Cr 3d": 6, "the rest": 1}, "shares_of_the_highest_filled_state_percent": {"Cr 3d": 60, "O 2p": 35, "Yb 5d": 1, "Po 6p": 1, "the rest": 2}, "shares_of_the_lowest_empty_state_percent": {"Yb 4f": 89, "O 2p": 6, "Cr 3d": 3, "the rest": 1}}, "structure": {"cell": {"a": 5.245, "c": 9.542}, "sites": [["Yb", "2b", 0, 0, 0], ["Cr", "2c", "1/3", "2/3", 0.25], ["Po", "2d", "2/3", "1/3", 0.25], ["O", "12i", -0.0207, 0.3441, 0.6362]], "relaxed_in": "r²SCAN", "starting_structure": "a guess, made by putting other elements into another crystal's structure, with its cell estimated from like compounds, by learned potentials and a fit to DFT's volumes"}, "ground_state": {"method": "r²SCAN", "program": "our DFT code", "energy_above_hull_meV_per_atom": 154, "magnetic_order": "antiferromagnetic"}, "notes_on_the_results": {"notes": ["The remaining notes are on the crystal's structure and ground state.", "In its magnetic order, a distortion strains the crystal by up to 0.3% and shifts atoms by up to 0.02 Å, which is averaged out in the structure that is given.", "The ground state's band edges weren't searched for again with spin–orbit coupling, so its gap with that may be too wide."]}, "run_times": {"this_property": ["Our DFT code, r²SCAN single point with density of states (36 atoms, 72 k-points, 396-point k-mesh for the density of states, spin-polarised): 20 min on 16 vCPUs (Intel Xeon)."]}}